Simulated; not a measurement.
{"formula": "CsMnH3", "space_group": "P6_3/mmc", "property": "magnetic ordering temperature, exchange couplings and magnons", "method": {"name": "r²SCAN linear response, with a classical Monte Carlo", "program": "The DFT code and UppASD 6.0.2", "known_error": "On insulators it came within a fifth of the measured ordering temperature for 10 of 16 in our first test, but within a quarter for only 3 of 11 in a second, where it gave 0.5 to 5 times the measured one."}, "notes": ["These values belong to the calculated collinear order, which may well not be the real one, and another order would have others.", "The spins are turned slightly, with all the electrons free to relax, and the energy is mapped on E = −Σ J e·e over pairs of unit vectors, so a positive J favours parallel spins.", "The response is on a k-mesh of 64 points, with 212 empty bands and a smearing of 0.05 eV.", "The model leaves out anisotropy, which can hold a collinear order against a small gain.", "The Curie–Weiss temperature is much rougher than an ordering temperature, and can have the wrong sign where couplings compete.", "A coupling's neighbours are the number of such pairs that an atom of its first site has, on average.", "With the same couplings, quantum spins S would have mean-field and Curie–Weiss temperatures (S + 1)/S times as large as these classical ones.", "For Cr, Mn, Fe and Ni, r²SCAN's couplings are about 1.1 to 1.7 times too strong (judging by Alaei et al., arXiv:2504.15764). Classical spins order too low, which partly hides that in the temperature.", "The remaining notes are on the crystal's structure and ground state.", "r²SCAN can choose the wrong magnetic order, or give one to a crystal that really has none."], "caution": "Some of these results are doubtful; see the notes after them.", "values": {"neel_temperature_K": null, "mean_field_temperature_K": 736, "curie_weiss_temperature_K": -749, "model_keeps_the_order": false, "magnon_bandwidth_meV": null, "mean_spins_with_what_they_induce_μB": {"Mn": 4.73}, "chief_couplings": [{"pair": "Mn–Mn", "distance_Å": 2.58, "neighbours": 2, "spins": "opposed", "J_meV": -94.4}, {"pair": "Mn–Mn", "distance_Å": 6.38, "neighbours": 6, "spins": "67% opposed", "J_meV": -0.35}, {"pair": "Mn–Mn", "distance_Å": 8.2, "neighbours": 12, "spins": "67% opposed", "J_meV": -0.1}]}, "structure": {"cell": {"a": 6.381, "c": 5.151}, "sites": [["Cs", "2c", "1/3", "2/3", 0.25], ["Mn", "2a", 0, 0, 0], ["H", "6h", 0.8712, 0.7424, 0.25]], "relaxed_in": "r²SCAN", "starting_structure": "a calculated one, made by putting other elements into a structure from the Materials Project or the Crystallography Open Database and relaxing it with the learned potential PET-OMat"}, "ground_state": {"method": "r²SCAN", "program": "dft", "energy_above_hull_meV_per_atom": 11, "magnetic_order": "antiferromagnetic"}, "notes_on_the_results": {"notes": ["With all its spins parallel, the crystal lies 64 meV per spin above this order in r²SCAN, which is far less than in the model. So its spins don't follow the model, and none of these values can be relied on.", "In this calculation it is an insulator.", "All of one atom's couplings add up to: Mn +190 meV. In such a sum each counts as positive where it favours this order. The model fades them out between 7 and 14 Å, and each sum is of the faded ones, though the chief couplings are given whole. In the model, parallel spins lie 192 meV per spin above this order, with the structure held.", "Cooled in UppASD, the model ends in a spiral or canted state, 0.20 meV per spin below this order. That gain is 0.2% of the cooled state's energy. In that state the Mn–Mn pairs at 6.38 Å that are parallel in this order have a mean cosine of −0.50, and the Mn–Mn pairs at 6.38 Å that are opposed in this order have a mean cosine of −0.50.", "In a classical Monte Carlo (UppASD) the cooled state orders at 61 K, against 736 K in mean field. Since that state isn't the collinear order that was calculated, only the mean-field figure, which is nearly the same for both, is given as a value. Its couplings of over a twentieth of the strongest join the spins only into chains. The Monte Carlo's figure then rests on what little holds the order together, and on the shape of the sample that was simulated, so it isn't given as a value. Whether and where the real crystal orders would also depend on quantum fluctuations and on the anisotropy, which is left out.", "The remaining notes are on the crystal's structure and ground state.", "Against the structure on which the magnetic orders were first compared, the lowest one's relaxation strains the crystal by up to 2.8% and shifts atoms by up to 0.06 Å.", "Without a U, the gap in r²SCAN of a compound with moments on an open d shell can be several times too narrow."]}, "run_times": {"this_property": ["r²SCAN single point (20 atoms, 48 k-points, spin-polarised, light settings): 15 s on 4 vCPUs (Intel Xeon).", "r²SCAN single point with exchange couplings (20 atoms, 64 k-points, spin-polarised): 2.5 min on 16 vCPUs (AMD EPYC).", "UppASD, classical Heisenberg Monte Carlo temperature scan with the model's ground state (4 spins and 272 couplings per cell, supercells of some thousands of spins): 36 s on 16 vCPUs (AMD EPYC).", "Together these used 51 vCPU-minutes."]}}